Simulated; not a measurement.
{"formula": "CsHgMoCl6", "space_group": "P312", "property": "magnetic ordering temperature, exchange couplings and magnons", "method": {"name": "r²SCAN+U+rVV10 (U = 2.7 eV on Mo) fit to collinear orders' energies, with a classical Monte Carlo", "program": "The DFT code and UppASD 6.0.2", "known_error": "On oxides and fluorides with a U it was mostly too low, and came within a quarter of the measured ordering temperature for 7 of 9 in our first test but only 1 of 11 in a second, where it gave 0.1 to 2 times the measured one, and it was far too high for a ferromagnetic iodide."}, "notes": ["These values belong to the calculated collinear order, which may well not be the real one, and another order would have others.", "The couplings are from the energies of collinear orders, with the relaxed crystal held. 10 runs were made, in cells of up to 36 atoms. The k-meshes have 12 to 32 points.", "The model leaves out anisotropy, which can hold a collinear order against a small gain.", "The Curie–Weiss temperature is much rougher than an ordering temperature, and can have the wrong sign where couplings compete.", "A coupling's neighbours are the number of such pairs that an atom of its first site has, on average.", "With the same couplings, quantum spins S would have mean-field and Curie–Weiss temperatures (S + 1)/S times as large as these classical ones.", "With a U the couplings and magnons may still be too strong. Classical spins order too low, which can hide that in the temperature.", "The values leave out spin–orbit coupling.", "The remaining notes are on the crystal's structure and ground state.", "r²SCAN+U+rVV10 can choose the wrong magnetic order, or give one to a crystal that really has none."], "caution": "Some of these results are doubtful; see the notes after them.", "values": {"neel_temperature_K": null, "mean_field_temperature_K": null, "curie_weiss_temperature_K": -34, "model_keeps_the_order": false, "magnon_bandwidth_meV": null, "mean_spins_with_what_they_induce_μB": {"Mo": 3.0}, "chief_couplings": [{"pair": "Mo–Mo", "distance_Å": 6.67, "neighbours": 6, "spins": "67% opposed", "J_meV": -1.47}]}, "structure": {"cell": {"a": 6.667, "c": 7.716}, "sites": [["Cs", "1a", 0, 0, 0], ["Hg", "1d", "1/3", "2/3", 0.5], ["Mo", "1f", "2/3", "1/3", 0.5], ["Cl", "6l", 0.3747, 0.0237, 0.6871]], "relaxed_in": "r²SCAN+U+rVV10 (U = 2.7 eV on Mo)", "starting_structure": "a calculated one from the Alexandria database"}, "ground_state": {"method": "r²SCAN+U+rVV10", "program": "dft", "energy_above_hull_meV_per_atom": 46, "magnetic_order": "antiferromagnetic"}, "notes_on_the_results": {"notes": ["They are fitted to E = −Σ J e·e over pairs of unit vectors, so a positive J favours parallel spins. There are 2 couplings, out to 7.7 Å, which take in those of longer bonds. Of the couplings, 1 is too small to tell from none, and taken as none. The fit misses the energies by 0.01 meV per spin, where those energies span 5.9 meV per spin.", "All of one atom's couplings add up to: Mo +2.95 meV. In such a sum each counts as positive where it favours this order. In the model, parallel spins lie 5.9 meV per spin above this order, with the structure held.", "Cooled in UppASD, the model ends in a spiral or canted state, 0.74 meV per spin below this order. That gain is 33.3% of the cooled state's energy. In that state the Mo–Mo pairs at 6.67 Å that are parallel in this order have a mean cosine of −0.50, and the Mo–Mo pairs at 6.67 Å that are opposed in this order have a mean cosine of −0.50.", "In a classical Monte Carlo (UppASD) the cooled state orders at 5.2 K, against 17 K in mean field. Since that state isn't the collinear order that was calculated, neither of its temperatures is given as a value. In one direction its order has next to no stiffness, since its layers or chains are hardly coupled or since couplings cancel, and a lone layer or chain of such spins never quite orders. So the Monte Carlo's figure is only an estimate: the temperature at which the order spreads across the finite sample that was simulated, or across one of its layers. Whether and where the real crystal orders would depend on its anisotropy and on quantum fluctuations, which are left out.", "The remaining notes are on the crystal's structure and ground state.", "The gap in r²SCAN+U+rVV10 may be too narrow, but a U on Mo or W can also open a gap in a crystal that is really a metal."]}, "run_times": {"this_property": ["r²SCAN+U+rVV10 single point, 10 runs (spin-polarised): from 12 s (18 atoms, 32 k-points) to 56 s (36 atoms, 12 k-points) on 16 vCPUs (Intel Xeon), summing to 4.0 min.", "UppASD, classical Heisenberg Monte Carlo temperature scan with the model's ground state (2 spins and 6 couplings per cell, supercells of some thousands of spins): 72 s on 16 vCPUs (AMD EPYC).", "Together these used 83 vCPU-minutes."]}}